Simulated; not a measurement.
{"series": "ZrO2 with 2n Y on cation sites, n Ce on cation sites and n anion vacancies, in a cell of 32 formula units, stress-free", "what_changes": "the number n", "about": "These values are gathered from the members' own records, and the series may have further members that aren't given here. A pair of members is compared in the methods that have both. The methods disagree on it if two put it in opposite orders, each by more than any stated margin, and it's otherwise too close to tell if one is within that margin. Signs are counted likewise. A percentage is null where the mean size is within the margin. Agreement between methods doesn't show that they're right.", "quantities": [{"quantity": "the monoclinic (P2₁/c) phase's energy over the polar phase's, in meV per formula unit", "methods_and_checks": ["DFT, from structures that the learned potential PET-MAD proposed. Each semilocal functional has its own relaxations, and any other method is a single point on those of r²SCAN+rVV10. The nearest checks against measurements follow, for r²SCAN+rVV10. The tetragonal phase's energy over the monoclinic's at 0 K, against the heats of that change in hot HfO2 and ZrO2: 28% too high on 2 values (mark 30%); the change is 98% off. This missed our marks. Whether the dopants with which one lab found a high remanent polarisation (Y, La, Sr, Ba, Nd, Sm and Er) favour polar over monoclinic HfO2, at 6.25%, more than those with a low one (Al, Ga, In, Mg, Co and Ni): 42 of 42 pairs go the right way. This met our marks. The order within either group wasn't tested. Which way HfO2's phases move with more Y, Sr, Ba, Mg or Ce, against experiment: 5 of 6 go the right way. This met our marks. The wrong one is Mg's."], "members": [{"member": "n = 0 (Zr32O64)", "r²SCAN+rVV10": -34.2, "r²SCAN": -50.4, "PBEsol": -52.7, "LDA": -39.5, "HSE06": -62.7, "RPA@r²SCAN": -39.3}, {"member": "n = 1 (Zr29Y2CeO63)", "r²SCAN+rVV10": -15.7, "r²SCAN": -30.5, "PBEsol": -31.9, "LDA": -18.5, "HSE06": -41.9}, {"member": "n = 2 (Zr26Y4Ce2O62)", "note": "The polar phase isn't kept in LDA. Its own record lists a doubt. The cell that is listed as the polar phase is strongly distorted, and lies 38% of the way to the tetragonal phase.", "r²SCAN": -9.1, "PBEsol": -8.2, "HSE06": -25.7}]}, {"quantity": "the tetragonal (P4₂/nmc) phase's energy over the polar phase's, in meV per formula unit", "methods_and_checks": ["DFT, from structures that the learned potential PET-MAD proposed. Each semilocal functional has its own relaxations, and any other method is a single point on those of r²SCAN+rVV10. The nearest checks against measurements follow, for r²SCAN+rVV10. The tetragonal phase's energy over the monoclinic's at 0 K, against the heats of that change in hot HfO2 and ZrO2: 28% too high on 2 values (mark 30%); the change is 98% off. This missed our marks. Whether the dopants with which one lab found a high remanent polarisation (Y, La, Sr, Ba, Nd, Sm and Er) favour polar over monoclinic HfO2, at 6.25%, more than those with a low one (Al, Ga, In, Mg, Co and Ni): 42 of 42 pairs go the right way. This met our marks. The order within either group wasn't tested. Which way HfO2's phases move with more Y, Sr, Ba, Mg or Ce, against experiment: 5 of 6 go the right way. This met our marks. The wrong one is Mg's."], "members": [{"member": "n = 0 (Zr32O64)", "r²SCAN+rVV10": 26.8, "r²SCAN": 30.4, "PBEsol": 26.0, "LDA": 10.1, "HSE06": 31.7, "RPA@r²SCAN": 24.3}, {"member": "n = 1 (Zr29Y2CeO63)", "r²SCAN+rVV10": -4.6, "r²SCAN": 1.9, "PBEsol": -5.5, "LDA": -25.1, "HSE06": 1.4}, {"member": "n = 2 (Zr26Y4Ce2O62)", "note": "The polar phase isn't kept in LDA. Its own record lists a doubt. The cell that is listed as the polar phase is strongly distorted, and lies 38% of the way to the tetragonal phase. Of the Hf and Zr that could have eight bonds in the tetragonal cell, fewer keep them in r²SCAN (46%) than in r²SCAN+rVV10 (77%). So that cell has distorted there, and part of the difference between the functionals is one of structure.", "PBEsol": -34.8, "HSE06": -30.5}]}, {"quantity": "the polar phase's gap, in eV", "methods_and_checks": ["DFT, from structures that the learned potential PET-MAD proposed. Each semilocal functional has its own relaxations, and any other method is a single point on those of r²SCAN+rVV10. The gap counts a defect's level. The nearest checks against measurements follow. The HSE06 gap, against a film of Hf0.5Zr0.5O2: 6% too high on 1 value (mark 10%). This met our marks."], "members": [{"member": "n = 0 (Zr32O64)", "r²SCAN+rVV10": 4.4, "r²SCAN": 4.4, "PBEsol": 3.87, "LDA": 3.9, "HSE06": 5.52, "G₀W₀@r²SCAN": 5.76}, {"member": "n = 1 (Zr29Y2CeO63)", "r²SCAN+rVV10": 2.05, "r²SCAN": 2.03, "PBEsol": 1.81, "LDA": 1.85, "HSE06": 3.58}, {"member": "n = 2 (Zr26Y4Ce2O62)", "note": "The polar phase isn't kept in LDA. Its own record lists a doubt. The cell that is listed as the polar phase is strongly distorted, and lies 38% of the way to the tetragonal phase.", "r²SCAN+rVV10": 2.13, "r²SCAN": 2.11, "PBEsol": 1.89, "HSE06": 3.58}], "agreement": {"margin": 0.03, "all methods": {"on_each_member's_sign": {"agree": 3, "disagree": 0}, "on_each_pair's_order": {"agree": 2, "disagree": 0, "too_close_to_tell": 1}}, "r²SCAN against r²SCAN+rVV10": {"on_each_member's_sign": {"agree": 3, "disagree": 0}, "on_each_pair's_order": {"agree": 3, "disagree": 0}, "mean_difference": -0.0133, "mean_absolute_difference_as_percent_of_the_mean_size": 0.5, "mean_absolute_difference_in_changes_between_members_as_percent_of_their_mean_size": 0.9}, "PBEsol against r²SCAN+rVV10": {"on_each_member's_sign": {"agree": 3, "disagree": 0}, "on_each_pair's_order": {"agree": 3, "disagree": 0}, "mean_difference": -0.337, "mean_absolute_difference_as_percent_of_the_mean_size": 11.8, "mean_absolute_difference_in_changes_between_members_as_percent_of_their_mean_size": 12.3}, "HSE06 against r²SCAN+rVV10": {"on_each_member's_sign": {"agree": 3, "disagree": 0}, "on_each_pair's_order": {"agree": 2, "disagree": 0, "too_close_to_tell": 1}, "mean_difference": 1.37, "mean_absolute_difference_as_percent_of_the_mean_size": 47.8, "mean_absolute_difference_in_changes_between_members_as_percent_of_their_mean_size": 17.4}, "LDA against r²SCAN+rVV10": {"on_each_member's_sign": {"agree": 2, "disagree": 0}, "on_each_pair's_order": {"agree": 1, "disagree": 0}, "mean_difference": -0.35, "mean_absolute_difference_as_percent_of_the_mean_size": 10.9, "mean_absolute_difference_in_changes_between_members_as_percent_of_their_mean_size": 12.8}}}, {"quantity": "the barrier to uniform reversal by the tetragonal structure, in meV per formula unit", "methods_and_checks": ["DFT, from structures that the learned potential PET-MAD proposed. Each semilocal functional has its own relaxations, and any other method is a single point on those of r²SCAN+rVV10. A barrier is its top over the starting state, so it leaves out the larger climb from any lower structure on the way. Barriers have no measured values. The nearest checks against measurements follow, for r²SCAN+rVV10. The steepest slope of a uniform reversal's energy against its polarisation, on the route where it's least, against the coercive fields along c of (111) HfO2 films with Ce, Y or Zr: 7.7 times as large on 5 values (mark 50%). This missed our marks. Films switch by nuclei and moving walls."], "members": [{"member": "n = 0 (Zr32O64)", "r²SCAN+rVV10": 42.2, "r²SCAN": 40.8, "PBEsol": 41.5, "LDA": 39.0, "HSE06": 41.1, "RPA@r²SCAN": 45.6}, {"member": "n = 1 (Zr29Y2CeO63)", "r²SCAN+rVV10": 31.9, "r²SCAN": 31.6, "PBEsol": 30.4, "LDA": 25.9, "HSE06": 30.0}, {"member": "n = 2 (Zr26Y4Ce2O62)", "note": "The polar phase isn't kept in LDA. Its own record lists a doubt. The cell that is listed as the polar phase is strongly distorted, and lies 38% of the way to the tetragonal phase. On the route by the tetragonal structure, in r²SCAN+rVV10, r²SCAN and PBEsol, an atom ends on another site than its own, as when it fills a vacancy. That hop is part of the route's energies and of the charge that it moves. In r²SCAN+rVV10 the band by the tetragonal structure passes through a structure 14 meV per formula unit below both polar states. The barrier that is given counts from the start, and the climb out of that structure is larger.", "r²SCAN": 11.1, "PBEsol": 7.3, "HSE06": 9.3}]}, {"quantity": "the barrier to uniform reversal across the cation planes, in meV per formula unit", "methods_and_checks": ["DFT, from structures that the learned potential PET-MAD proposed. Each semilocal functional has its own relaxations, and any other method is a single point on those of r²SCAN+rVV10. A barrier is its top over the starting state, so it leaves out the larger climb from any lower structure on the way. Barriers have no measured values. The nearest checks against measurements follow, for r²SCAN+rVV10. The steepest slope of a uniform reversal's energy against its polarisation, on the route where it's least, against the coercive fields along c of (111) HfO2 films with Ce, Y or Zr: 7.7 times as large on 5 values (mark 50%). This missed our marks. Films switch by nuclei and moving walls."], "members": [{"member": "n = 0 (Zr32O64)", "r²SCAN+rVV10": 129.1, "r²SCAN": 142.4, "PBEsol": 134.8, "LDA": 130.7, "HSE06": 163.8, "RPA@r²SCAN": 144.0}, {"member": "n = 1 (Zr29Y2CeO63)", "r²SCAN+rVV10": 133.0, "r²SCAN": 142.8, "PBEsol": 136.4, "LDA": 136.7, "HSE06": 161.6}, {"member": "n = 2 (Zr26Y4Ce2O62)", "note": "No value, as the reversed state relaxed to a structure nearer to the tetragonal phase."}], "agreement": {"margin": 2.0, "all methods": {"on_each_member's_sign": {"agree": 2, "disagree": 0}, "on_each_pair's_order": {"agree": 0, "disagree": 1}}, "r²SCAN against r²SCAN+rVV10": {"on_each_member's_sign": {"agree": 2, "disagree": 0}, "on_each_pair's_order": {"agree": 0, "disagree": 0, "too_close_to_tell": 1}, "mean_difference": 11.6, "mean_absolute_difference_as_percent_of_the_mean_size": 8.8, "mean_absolute_difference_in_changes_between_members_as_percent_of_their_mean_size": 89.7}, "PBEsol against r²SCAN+rVV10": {"on_each_member's_sign": {"agree": 2, "disagree": 0}, "on_each_pair's_order": {"agree": 0, "disagree": 0, "too_close_to_tell": 1}, "mean_difference": 4.55, "mean_absolute_difference_as_percent_of_the_mean_size": 3.5, "mean_absolute_difference_in_changes_between_members_as_percent_of_their_mean_size": 59.0}, "LDA against r²SCAN+rVV10": {"on_each_member's_sign": {"agree": 2, "disagree": 0}, "on_each_pair's_order": {"agree": 1, "disagree": 0}, "mean_difference": 2.65, "mean_absolute_difference_as_percent_of_the_mean_size": 2.0, "mean_absolute_difference_in_changes_between_members_as_percent_of_their_mean_size": 53.8}, "HSE06 against r²SCAN+rVV10": {"on_each_member's_sign": {"agree": 2, "disagree": 0}, "on_each_pair's_order": {"agree": 0, "disagree": 1}, "mean_difference": 31.7, "mean_absolute_difference_as_percent_of_the_mean_size": 24.2, "mean_absolute_difference_in_changes_between_members_as_percent_of_their_mean_size": 156.4}}}, {"quantity": "the barrier on the lowest free path found, in meV per formula unit", "methods_and_checks": ["DFT, from structures that the learned potential PET-MAD proposed. Each semilocal functional has its own relaxations, and any other method is a single point on those of r²SCAN+rVV10. A barrier is its top over the starting state, so it leaves out the larger climb from any lower structure on the way. On a free path the rows of atoms needn't reverse in step, so its barrier depends on the cell's size. The main method is r²SCAN+rVV10. The other methods have only the saddle that is highest in the main one. Barriers have no measured values. The nearest checks against measurements follow, for r²SCAN+rVV10. The steepest slope of a uniform reversal's energy against its polarisation, on the route where it's least, against the coercive fields along c of (111) HfO2 films with Ce, Y or Zr: 7.7 times as large on 5 values (mark 50%). This missed our marks. Films switch by nuclei and moving walls."], "members": [{"member": "n = 0 (Zr32O64)", "note": "Its rows are in step at its top.", "r²SCAN+rVV10": 42.2, "r²SCAN": 40.8, "PBEsol": 41.6, "LDA": 38.3, "HSE06": 40.9}, {"member": "n = 1 (Zr29Y2CeO63)", "r²SCAN+rVV10": 27.6, "r²SCAN": 26.7, "PBEsol": 26.7, "LDA": 25.5, "HSE06": 25.7}, {"member": "n = 2 (Zr26Y4Ce2O62)", "note": "The polar phase isn't kept in LDA. Not every route had a reversed state to search towards. The free path began as the route by the tetragonal structure. Its own record lists a doubt. The cell that is listed as the polar phase is strongly distorted, and lies 38% of the way to the tetragonal phase. In r²SCAN and PBEsol no saddle was found near the free path's top, so it has no value there. On the route by the tetragonal structure, in r²SCAN+rVV10, r²SCAN and PBEsol, an atom ends on another site than its own, as when it fills a vacancy. That hop is part of the route's energies and of the charge that it moves.", "HSE06": 8.1}]}, {"quantity": "the polarisation that reverses by the tetragonal structure, in μC/cm²", "methods_and_checks": ["DFT, from structures that the learned potential PET-MAD proposed. Each semilocal functional has its own relaxations, and any other method is a single point on those of r²SCAN+rVV10. The nearest checks against measurements follow, for r²SCAN+rVV10. The polarisation by the tetragonal route, against spontaneous ones inferred from Y-doped HfO2 films: 12% off on 3 values (mark 20%). This met our marks. That polarisation, against √3 times the remanent one of (111) HfO2 films with Ce, Y or Zr: 2.1 times as large on 5 values (mark 20%); the changes are 46% off; 2 of 2 go the right way. This missed our marks. A remanent value counts only the part of a film that is polar and switches."], "members": [{"member": "n = 0 (Zr32O64)", "r²SCAN+rVV10": 53.7, "r²SCAN": 51.7, "PBEsol": 54.5, "LDA": 56.4}, {"member": "n = 1 (Zr29Y2CeO63)", "r²SCAN+rVV10": 45.4, "r²SCAN": 43.8, "PBEsol": 46.1, "LDA": 45.5}, {"member": "n = 2 (Zr26Y4Ce2O62)", "note": "The polar phase isn't kept in LDA. Its own record lists a doubt. The cell that is listed as the polar phase is strongly distorted, and lies 38% of the way to the tetragonal phase. On the route by the tetragonal structure, in r²SCAN+rVV10, r²SCAN and PBEsol, an atom ends on another site than its own, as when it fills a vacancy. That hop is part of the route's energies and of the charge that it moves.", "r²SCAN": 29.2, "PBEsol": 30.2}]}, {"quantity": "the polarisation that reverses across the cation planes, in μC/cm²", "methods_and_checks": ["DFT, from structures that the learned potential PET-MAD proposed. Each semilocal functional has its own relaxations, and any other method is a single point on those of r²SCAN+rVV10. The nearest checks against measurements follow, for r²SCAN+rVV10. The polarisation by the tetragonal route, against spontaneous ones inferred from Y-doped HfO2 films: 12% off on 3 values (mark 20%). This met our marks. That polarisation, against √3 times the remanent one of (111) HfO2 films with Ce, Y or Zr: 2.1 times as large on 5 values (mark 20%); the changes are 46% off; 2 of 2 go the right way. This missed our marks. A remanent value counts only the part of a film that is polar and switches."], "members": [{"member": "n = 0 (Zr32O64)", "r²SCAN+rVV10": 66.5, "r²SCAN": 67.8, "PBEsol": 66.2, "LDA": 66.1}, {"member": "n = 1 (Zr29Y2CeO63)", "r²SCAN+rVV10": 68.1, "r²SCAN": 69.4, "PBEsol": 68.3, "LDA": 68.6}, {"member": "n = 2 (Zr26Y4Ce2O62)", "note": "No value, as the reversed state relaxed to a structure nearer to the tetragonal phase."}], "agreement": {"margin": 0.3, "all methods": {"on_each_member's_sign": {"agree": 2, "disagree": 0}, "on_each_pair's_order": {"agree": 1, "disagree": 0}}, "r²SCAN against r²SCAN+rVV10": {"on_each_member's_sign": {"agree": 2, "disagree": 0}, "on_each_pair's_order": {"agree": 1, "disagree": 0}, "mean_difference": 1.3, "mean_absolute_difference_as_percent_of_the_mean_size": 1.9, "mean_absolute_difference_in_changes_between_members_as_percent_of_their_mean_size": 0.0}, "PBEsol against r²SCAN+rVV10": {"on_each_member's_sign": {"agree": 2, "disagree": 0}, "on_each_pair's_order": {"agree": 1, "disagree": 0}, "mean_difference": -0.05, "mean_absolute_difference_as_percent_of_the_mean_size": 0.4, "mean_absolute_difference_in_changes_between_members_as_percent_of_their_mean_size": 31.3}, "LDA against r²SCAN+rVV10": {"on_each_member's_sign": {"agree": 2, "disagree": 0}, "on_each_pair's_order": {"agree": 1, "disagree": 0}, "mean_difference": 0.05, "mean_absolute_difference_as_percent_of_the_mean_size": 0.7, "mean_absolute_difference_in_changes_between_members_as_percent_of_their_mean_size": 56.3}}}]}